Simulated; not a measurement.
{"formula": "K3EuSi3O8(OH)2", "space_group": "Pnma", "property": "magnetic ground state among collinear orders", "method": {"name": "r²SCAN", "program": "dft", "known_error": "On compounds whose moments are Eu's in our tests, it told rightly whether a magnet has a net moment or is an antiferromagnet in 40 of 65, gave a net moment to 25 of the 51 antiferromagnets, and gave moments to all 6 that have no magnetic order. Its competing phases and elements may have used any of our builds. Put on one zero, their energies agreed within 0.13 meV per atom in nine of ten, but about one magnetic run in fifty ended in another state."}, "notes": ["The moments are spins alone, and a site's is that within a sphere whose radius is about 0.4 of its atom's shortest bond.", "r²SCAN puts Eu's filled 4f levels too high, which narrows the gap of a compound of divalent Eu or closes it, and its volume can be 5% too small. It also binds trivalent Eu too weakly, by about 0.6 eV for each Eu atom beyond its usual error, in our test against measurement.", "Beside the open 4f shell of trivalent Ce, Eu or Yb, the gap in r²SCAN usually opens at the 4f levels, and was 4 to 8 times too narrow in our tests on five oxides."], "caution": "Some of these results are doubtful; see the notes after them.", "structure": {"cell": {"a": 13.239, "b": 13.585, "c": 5.931}, "sites": [["K", "4c", 0.126, 0.25, 0.0719], ["K", "8d", 0.1367, 0.0183, 0.4166], ["Eu", "4c", 0.4574, 0.25, 0.9203], ["H", "8d", 0.0733, 0.4381, 0.8906], ["Si", "4c", 0.2486, 0.25, 0.5742], ["Si", "8d", 0.0982, 0.6007, 0.9156], ["O", "4c", 0.1283, 0.25, 0.5583], ["O", "4c", 0.2926, 0.25, 0.8253], ["O", "8d", 0.0317, 0.6274, 0.1356], ["O", "8d", 0.0411, 0.6246, 0.6835], ["O", "8d", 0.1325, 0.0178, 0.9187], ["O", "8d", 0.2102, 0.6535, 0.9295]], "relaxed_in": "r²SCAN", "starting_structure": "a measured one from the Crystallography Open Database"}, "values": {"magnetic_order": "ferromagnetic", "kind_of_order_is_decided_in_this_method": false, "net_moment_μB_per_formula_unit": 6.0, "magnetisation_T": 0.26, "site_moments_μB": {"Eu": 5.91}, "list_of_orders": [{"order": "parallel spins", "energy_meV_per_magnetic_atom": 0}, {"order": "spins opposed in none of the Eu–Eu pairs at 5.93 Å, none at 6.92 Å and half at 6.95 Å", "energy_meV_per_magnetic_atom": 0.0}, {"order": "spins opposed in none of the Eu–Eu pairs at 5.93 Å, none at 6.92 Å and all at 6.95 Å", "energy_meV_per_magnetic_atom": 0.0}, {"order": "spins opposed in none of the Eu–Eu pairs at 5.93 Å, half at 6.92 Å and half at 6.95 Å", "energy_meV_per_magnetic_atom": 0.1}, {"order": "spins opposed in all of the Eu–Eu pairs at 5.93 Å, none at 6.92 Å and half at 6.95 Å", "energy_meV_per_magnetic_atom": 0.3}]}, "ground_state": {"method": "r²SCAN", "program": "dft", "energy_above_hull_meV_per_atom": 0}, "notes_on_the_results": {"notes": ["By their coarse meshes of k-points, the list's energies can be several meV off.", "The lowest orders that were compared lie within 1 meV per magnetic atom of each other, so in this method the crystal would order only below about 10 K, if at all, unless other pairs of spins couple more strongly.", "Its Eu has a moment of about 6 μB, which marks it as trivalent, or nearly so. The real trivalent ion has no moment in its ground state, since its orbital moment, which is left out here, cancels its spin. r²SCAN also puts its one empty majority-spin 4f level at or just above the Fermi level, which closes any real gap or makes it far too narrow.", "The magnetic order is undecided, since the lowest states are too close to rank with confidence. One of them has opposed spins and no net moment, and the values are for another.", "This is the lowest state found from 14 collinear starts. The list's distances and energies, per Eu, are from rougher runs with fewer k-points, on the structure relaxed from parallel spins. In the rougher runs, an opposed order at +0.6 meV per Eu has a gap in r²SCAN that is 0.14 eV wider than parallel spins'. The list leaves out further states, from +0.1 up."]}}